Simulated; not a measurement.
{"formula": "Fe2O(CO3)2", "space_group": "P321", "property": "orbital make-up of the electronic states", "method": {"name": "r²SCAN+U (U = 2.5 eV on Fe), with Löwdin's projections of the states", "program": "our DFT code", "known_error": "In our tests on eleven compounds of Cr to Ni, VASP's U, which acts on other orbitals than our DFT code's, gave the d states 1 to 9 points more of the valence edge, in one made the lowest empty state another band's, and moved the d states' centre up by up to 0.4 eV and the anion's p down by up to 0.6 in the five where those were compared, while another choice of orbitals often changes a share by 10 to 60% of itself."}, "notes": ["Our DFT code projects the states on free atoms' orbitals, made orthogonal by Löwdin's method, and our own script averages over energy, so counts and shares are approximate.", "A shell's centre is the mean energy of the middle 80% of its filled states, over all its element's atoms, and its marks are the means around their 10% and 90% points. Its count includes its share of the bonds, so a formally empty shell has one too.", "What a shell has below the lowest energy that is counted, as in the 2s bands of N, O and F, is left out, so its count can be short.", "Energies are from the valence-band top, and states are counted down to −12 eV. A shell may have gaps between its marks, so its centre is a mean and needn't be a level. Weight in a distant band can pull a mark far out, and the centre too.", "The U lowers the filled states of the shell that it acts on and raises the empty ones, so these figures depend on its size.", "The shares of the highest filled and the lowest empty state are means over any states that are degenerate with them. Those within 0.3 eV can differ, since a flatter band nearby can outweigh that state.", "The rest of the states lies in shells that aren't named, such as most elements' outer s, or in no orbital, as between the atoms. Most metals' empty p shells aren't projected on, so their neighbours' counts and shares take in part of that weight.", "The remaining notes are on the crystal's structure and ground state.", "In our tests on oxides, the gap in r²SCAN with a U missed measured ones by 0.5 eV on average, and was about as often too wide as too narrow.", "r²SCAN+U can choose the wrong magnetic order, or give one to a crystal that really has none."], "structure": {"cell": {"a": 8.19, "c": 10.177}, "sites": [["Fe", "2c", 0, 0, 0.1734], ["Fe", "2d", "1/3", "2/3", 0.276], ["Fe", "2d", "1/3", "2/3", 0.6234], ["C", "6g", 0.0106, 0.3368, 0.7438], ["O", "1a", 0, 0, 0], ["O", "2d", "1/3", "2/3", 0.4499], ["O", "6g", 0.085, 0.4995, 0.6896], ["O", "6g", 0.1017, 0.2483, 0.7517], ["O", "6g", 0.1574, 0.42, 0.2097]], "relaxed_in": "r²SCAN+U (U = 2.5 eV on Fe)", "starting_structure": "a calculated one from the Materials Project"}, "values": {"filled_shells": {"Fe 3d": {"electrons_per_atom": 5.7, "centre_eV": -4.89, "lower_mark_eV": -7.3, "upper_mark_eV": -1.1}, "C 2p": {"electrons_per_atom": 1.4, "centre_eV": -5.97, "lower_mark_eV": -7.3, "upper_mark_eV": -4.7}, "O 2p": {"electrons_per_atom": 4.8, "centre_eV": -3.03, "lower_mark_eV": -7.5, "upper_mark_eV": -0.6}}, "shares_within_0.3_eV_of_the_valence_band_top_percent": {"O 2p": 85, "Fe 3d": 13, "the rest": 2}, "shares_within_0.3_eV_of_the_conduction_band_bottom_percent": {"Fe 3d": 88, "O 2p": 10, "C 2p": 1, "the rest": 2}, "shares_of_the_highest_filled_state_percent": {"O 2p": 87, "Fe 3d": 12, "the rest": 1}, "shares_of_the_lowest_empty_state_percent": {"Fe 3d": 87, "O 2p": 9, "C 2p": 2, "the rest": 2}}, "ground_state": {"method": "r²SCAN+U", "program": "our DFT code", "energy_above_hull_meV_per_atom": 72, "magnetic_order": "antiferromagnetic"}, "notes_on_the_results": {"notes": ["The remaining notes are on the crystal's structure and ground state.", "The crystal's relaxation began in space group C2 with 33 atoms in the primitive cell, and ended within 0.03 Å of the higher symmetry of space group P321."]}, "run_times": {"this_property": ["Our DFT code, r²SCAN+U single point with density of states (33 atoms, 48 k-points, 384-point k-mesh for the density of states, spin-polarised): 11 min on 16 vCPUs (AMD EPYC)."]}}